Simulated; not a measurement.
{"material": "amorphous Hf₉₅Al₅ oxynitride with 50% N", "nominal_atomic_percent": {"Al": 1.94, "Hf": 36.82, "N": 30.62, "O": 30.62}, "how_its_cells_were_made": "The learned potential PET-MAD-S 1.6 cooled 6 melts of about 98 atoms (starting temperature 4400 to 4500 K) at 98 to 300 K/ps, with its pressure corrected to DFT's, to 45% of their starting temperature, and then to 300 K in a few ps. VASP, in r²SCAN+rVV10 without spin, then relaxed each glass's atoms and volume at 0 K. Springs kept the hot anions from pairing. So fast a quench leaves more disorder than a real glass has, and the composition may really crystallise or unmix.", "cells": 6, "density": {"method": "The volume that VASP's r²SCAN+rVV10 gave after the learned potential's quench.", "known_error": "It was 4% from the measured density (root mean square) in 45 oxide glasses and dense films.", "g_per_cm3": 9.74}, "thermal_conductivity": {"method": "Calculated by the harmonic theory of Allen and Feldman, in r²SCAN+rVV10 without spin, by our plane-wave PAW DFT code. That relaxed each cell's atoms again at its volume, to 0.003 eV/Å, and found its force constants by perturbation theory, at 500 eV and Γ. They were interpolated to 4×4×4 wavevectors, with the long-ranged forces of the Born charges. A mode's diffusivity sums its couplings to the others by the heat flux, and we gave that sum's delta function a Gaussian's standard deviation of 1.2 meV, which is four spacings of the lower half of the modes. The modes have Bose–Einstein statistics, and the structure is frozen at every temperature. Anharmonicity, the long free paths of sound waves, any electrons' heat and a film's interfaces are left out.", "known_error": "It usually reads low, and it failed its check on films. For about 55 bulk oxide glasses at room temperature, it gave a median 0.8 of the measured value, and 0.65 to 1.1 for eight in ten. About a quarter of those were measured as diffusivities, which we multiplied by our own heat capacities. For 19 oxide and nitride films the median was 0.8 too, but that range was 0.5 to 1.6, and it predicted the changes between one laboratory's films no better than assuming none. In–Zn and In–Ga–Zn oxides read 0.45 to 0.75, and no oxide of Hf or Zr could be checked. Other temperatures are nearly unchecked, and the cold values can be much lower still, as Si₃N₄'s was at 100 K.", "numerical_tests": "In tests on three to fourteen oxide cells each, other k-points, a higher cutoff or HSE06 moved the value at 300 K by under 2%. Twice the atoms moved Al₂O₃'s by 2%, and SiO₂'s by −1 ± 8%. VASP's force constants, with our own sum, agreed within 3% in two cells.", "cautions": ["Some of these results are doubtful; see the notes after them."], "at_300_k_w_per_m_k": 0.804, "its_standard_error_over_the_cells": 0.01, "by_cell_at_300_k_w_per_m_k": {"1": 0.749, "2": 0.805, "3": 0.827, "4": 0.823, "5": 0.783, "6": 0.835}, "thermal_diffusivity_at_300_k_mm2_per_s": 0.332, "by_temperature_w_per_m_k": {"100 K": 0.403, "150 K": 0.546, "200 K": 0.658, "250 K": 0.742, "300 K": 0.804, "400 K": 0.882, "500 K": 0.927, "600 K": 0.953}, "notes_on_the_results": {"cautions": ["In cell 6, the Bragg reflections are near or over our limit for a glass, so there may be some crystalline order."]}}, "minimum_thermal_conductivity": {"method": "Cahill and Pohl's formula, for comparison, with the speeds of sound from Voigt's averages of VASP's r²SCAN+rVV10 elastic constants. For those a learned potential proposed how the ions follow a strain.", "known_error": "For about 75 oxides and nitrides, the value at 300 K was a median 1.0 times the measured one, and 0.7 to 1.6 for eight in ten. Such cells' Young's moduli average about a fifth under the measured ones, so the speeds are probably a tenth low.", "longitudinal_and_transverse_speeds_km_per_s": [4.88, 2.55], "at_300_k_w_per_m_k": 0.91, "at_high_temperature_w_per_m_k": 1.0}, "thermodynamics": {"method": "Our harmonic sums over the same r²SCAN+rVV10 modes of our DFT code, at constant volume.", "known_error": "They weren't checked against measurements. They leave out anharmonicity, expansion, the glass transition and the configurational entropy.", "heat_capacity_j_per_g_k": {"100 K": 0.109, "150 K": 0.157, "200 K": 0.197, "250 K": 0.226, "300 K": 0.249, "400 K": 0.278, "500 K": 0.294, "600 K": 0.304}, "vibrational_entropy_at_300_k_j_per_k_and_mole_of_atoms": 20.6, "zero_point_energy_mev_per_atom": 68.6}, "vibrations": {"method": "Our sums over the same harmonic r²SCAN+rVV10 modes and Allen–Feldman diffusivities of our DFT code, with the cells pooled. A participation ratio is 1 where all atoms share a mode's energy equally.", "known_error": "They weren't checked against measurements. In four cells of various glasses, VASP's wavenumbers agreed within about 5 cm⁻¹ (root mean square). So small a cell describes the lowest band poorly, and overstates a localised mode's participation ratio.", "columns": ["per cent of the modes", "their mean diffusivity in mm²/s", "per cent of the conductivity at 300 K", "their mean participation ratio at Γ", "per cent of the infrared intensity at Γ, by the Born charges of every cell"], "by_wavenumber_per_cm": {"0 to 50": [1.8, 0.826, 6.0, 0.16, 0.1], "50 to 100": [9.0, 0.453, 16.2, 0.25, 0.7], "100 to 150": [11.9, 0.368, 17.0, 0.26, 1.4], "150 to 200": [9.2, 0.333, 11.7, 0.29, 2.3], "200 to 250": [7.6, 0.227, 6.3, 0.3, 4.7], "250 to 300": [5.0, 0.206, 3.6, 0.26, 9.6], "300 to 350": [5.6, 0.276, 5.1, 0.28, 13.8], "350 to 400": [5.9, 0.322, 5.9, 0.28, 14.7], "400 to 450": [6.6, 0.338, 6.4, 0.29, 13.7], "450 to 500": [6.7, 0.322, 5.7, 0.3, 10.6], "500 to 550": [6.5, 0.305, 4.8, 0.29, 7.7], "550 to 600": [5.7, 0.281, 3.5, 0.27, 6.5], "600 to 650": [4.5, 0.303, 2.7, 0.26, 4.9], "650 to 700": [3.9, 0.304, 2.1, 0.27, 2.7], "700 to 750": [3.6, 0.284, 1.6, 0.24, 2.3], "750 to 800": [3.4, 0.191, 0.9, 0.16, 2.1], "800 to 850": [1.9, 0.113, 0.3, 0.1, 1.2], "850 to 900": [0.9, 0.049, 0.1, 0.04, 0.7], "900 to 950": [0.1, 0.023, 0.0, 0.02, 0.1], "950 to 1000": [0.1, 0.021, 0.0, 0.02, 0.3]}}, "dielectric_response": {"method": "Perturbation theory in r²SCAN+rVV10 by our DFT code, on a shifted 2×2×2 mesh, with the ions' part from the harmonic modes at Γ. One soft mode can dominate that part in a cell, so these are medians over every cell.", "known_error": "These weren't themselves checked against measurements. In 356 oxide cells both constants were a median 2% above those of a method in VASP, whose static constant erred by about 25% against measured oxides. That one was 1.6 to 1.8 times too high for five of nine films with much La or Zr, and only 0.4 to 0.6 of the four highest measured constants, those of Nb₂O₅, SrTa₂O₆, LaLuO₃ and a bismuth borate.", "electronic_dielectric_constant": 5.9, "static_dielectric_constant": 25.1, "mean_born_charges_e": {"Al": 2.99, "Hf": 4.83, "N": -3.3, "O": -2.72}}, "notes_on_the_results": {"remarks": ["2 of the 6 melts showed Bragg peaks at first, and ended amorphous only when cooled again, faster."]}, "run_times": ["r²SCAN+rVV10 relaxation, perturbation theory with a field and Allen–Feldman sums in our DFT code, 6 runs (98 atoms): 858 to 967 s each on 16 vCPUs (AMD EPYC)."]}